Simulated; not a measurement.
{"formula": "K2NaOI", "space_group": "P4/mmm", "property": "band gap", "method": {"name": "HSE06, without phonons or spin–orbit coupling, but for the values that name the coupling", "program": "dft", "known_error": "In our tests on 150 semiconductors to which it gave 1 to 4 eV, HSE06 missed the measured gap by 0.3 eV on average, and was up to about 1 eV too narrow in ionic ones."}, "notes": ["The change that spin–orbit coupling makes to the gap is from HSE06 made self-consistent with it."], "structure": {"cell": {"a": 5.367, "c": 4.562}, "sites": [["K", "2e", 0, 0.5, 0.5], ["Na", "1a", 0, 0, 0], ["O", "1b", 0, 0, 0.5], ["I", "1c", 0.5, 0.5, 0]], "relaxed_in": "r²SCAN+rVV10", "starting_structure": "a calculated one from the Alexandria database"}, "values": {"band_gap_eV": 2.58, "gap_type": "direct", "valence_top_at": "Γ", "conduction_bottom_at": "Γ", "least_direct_gap_eV": 2.58, "band_gap_with_spin_orbit_eV": 2.56, "least_direct_gap_with_spin_orbit_eV": 2.56}, "ground_state": {"method": "r²SCAN+rVV10", "program": "dft", "energy_above_hull_meV_per_atom": 49, "band_gap_eV": 1.74, "band_gap_with_spin_orbit_eV": 1.72, "magnetic_order": "none"}, "run_times": {"this_property": ["HSE06 single point with band energies (5 atoms, 5×5×5 k-mesh, bands at 3 k-points): 13 s on 16 vCPUs (Intel Xeon).", "HSE06 single point (5 atoms, 36 k-points): 5 s on 16 vCPUs (Intel Xeon).", "HSE06+SOC single point (5 atoms, 36 k-points): 17 s on 16 vCPUs (Intel Xeon).", "Together these used 9.3 vCPU-minutes."]}}